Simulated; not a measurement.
{"formula": "ZnGeAsP", "space_group": "I2_12_12_1", "property": "Bader charges", "method": {"name": "r²SCAN, with Bader's analysis of the density", "program": "our DFT code", "known_error": "In our tests on over 100 crystals, our DFT code's and VASP's mean charges of an element differed by 0.01 e in the median, and by about 0.3 e at most, in perchlorates, where our DFT code's match a calculation with all the electrons."}, "notes": ["A Bader charge is not an oxidation state: in a salt it's usually smaller, and in an alloy it also counts how the atoms share the space.", "Our own script averages the atoms' charges, and gives any maximum of the density on a bond between two like atoms of a non-metal or metalloid to those atoms.", "The remaining notes are on the crystal's structure and ground state.", "The gap in r²SCAN is typically 20 to 30% too narrow, by our tests."], "values": {"mean_charges_e": {"Zn": 0.62, "Ge": 0.64, "As": -0.55, "P": -0.71}, "mean_basin_volumes_Å3": {"Zn": 15.1, "Ge": 17.9, "As": 26.6, "P": 25.0}}, "structure": {"cell": {"a": 5.534, "b": 5.574, "c": 10.975}, "sites": [["Zn", "4c", 0, 0.25, 0.1166], ["Ge", "4c", 0, 0.25, 0.6223], ["As", "4a", 0.7533, 0, 0.25], ["P", "4b", 0.25, 0.992, 0]], "relaxed_in": "r²SCAN", "starting_structure": "a calculated one from the Materials Project"}, "ground_state": {"method": "r²SCAN", "program": "our DFT code", "energy_above_hull_meV_per_atom": 7, "magnetic_order": "none"}, "run_times": {"this_property": ["Our DFT code, r²SCAN single point with Bader charges (8 atoms, 245 k-points): 18 s on 4 vCPUs (AMD EPYC)."]}}